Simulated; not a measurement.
{"formula": "Ca2CmSbO6", "space_group": "Pc", "property": "relaxed structure and formation energy", "method": {"name": "r²SCAN", "program": "dft", "known_error": "On compounds of Pa to Cm in our tests, with or without rVV10, it missed over 50 measured formation enthalpies by 0.07 to 0.08 eV per atom and 147 volumes by 2.2% on average."}, "notes": ["DFT took every step of the relaxation. No distortion of lower symmetry was looked for, except any that an order of spins or orbitals brings, so the crystal may be unstable against one.", "The values with spin–orbit coupling rest on a further run, with no atom moved and the spins started along c. All the others leave it out. With Pa to Cm we haven't tested the coupling's effect on the formation energy against measurement, and it can differ much between functionals and between programs.", "The hull is built from a list of measured and predicted phases of these elements, in the same method. Most of those were relaxed by a learned potential and then loosely by DFT, which in a few left the potential's cell as it was.", "In our tests the cohesive energies of Th to Cm missed by up to 1 eV per atom.", "The density takes Cm's mass number as 247.", "A label such as Ca1 counts that element's sites, in the structure's order.", "Our list of phases has no other structure of this formula, so none was compared.", "Nearly all the compounds of Cm from which the hull is built are copies of like elements' compounds, so a missing competing phase is likelier than usual.", "Curium has no stable isotope, so this crystal is radioactive.", "The gap in r²SCAN is typically 20 to 30% too narrow, by our tests.", "With spin–orbit coupling a gap in r²SCAN is usually too narrow, so it needn't be nearer the real one than the gap without.", "r²SCAN can choose the wrong magnetic order, or give one to a crystal that really has none."], "caution": "Some of these results are doubtful; see the notes after them.", "structure": {"cell": {"a": 5.604, "b": 5.873, "c": 9.849, "beta": 124.44}, "sites": [["Ca", "2a", 0, 0.1963, 0], ["Ca", "2a", 0.2313, 0.2462, 0.7479], ["Cm", "2a", 0.4589, 0.309, 0.4937], ["Sb", "2a", 0.7312, 0.2475, 0.247], ["O", "2a", 0.0779, 0.0717, 0.3045], ["O", "2a", 0.3923, 0.4305, 0.1942], ["O", "2a", 0.4946, 0.0374, 0.6771], ["O", "2a", 0.6198, 0.3042, 0.0186], ["O", "2a", 0.8355, 0.1931, 0.4757], ["O", "2a", 0.9812, 0.4734, 0.8197]], "relaxed_in": "r²SCAN", "before_relaxation": {"source": "a guess, made by putting other elements into another crystal's structure, with its cell estimated from like compounds, by learned potentials and a fit to DFT's volumes", "space_group": "Pc", "cell": {"a": 5.613, "b": 5.847, "c": 9.871, "beta": 124.59}, "sites": [["Ca", "2a", 0, 0.1999, 0], ["Ca", "2a", 0.2322, 0.2445, 0.7482], ["Cm", "2a", 0.4585, 0.3107, 0.4948], ["Sb", "2a", 0.7334, 0.247, 0.2486], ["O", "2a", 0.083, 0.0704, 0.3097], ["O", "2a", 0.3933, 0.4337, 0.193], ["O", "2a", 0.4963, 0.0406, 0.6766], ["O", "2a", 0.6237, 0.3091, 0.02], ["O", "2a", 0.8301, 0.1919, 0.4764], ["O", "2a", 0.9902, 0.4745, 0.8237]]}}, "values": {"formation_energy_eV_per_atom": -2.859, "energy_above_hull_meV_per_atom": 0, "cohesive_energy_eV_per_atom": 5.61, "band_gap_eV": 3.79, "gap_is_direct": false, "least_direct_gap_eV": 3.96, "density_g_per_cm3": 6.77, "volume_Å3_per_atom": 13.37, "magnetic_order": "ferromagnetic", "kind_of_order_is_decided_in_this_method": false, "net_moment_μB_per_formula_unit": 7.0, "formation_energy_with_spin_orbit_eV_per_atom": -2.848, "band_gap_with_spin_orbit_eV": 3.27, "dimensions_of_bonding": 3, "is_polar": true, "nearest_neighbours_Å": {"Sb–O": 1.98, "Ca–O": 2.25, "Cm–O": 2.32}, "neighbours": {"Ca1": "8 O at 2.33 to 2.97 Å [1 more O at 3.43 Å]", "Ca2": "6 O at 2.25 to 2.34 Å [CaO₆ octahedron, angles 84 to 95°]", "Cm": "8 O at 2.32 to 3.03 Å [1 more O at 3.46 Å]", "Sb": "6 O at 1.98 to 2.01 Å [SbO₆ octahedron]", "O1 and O3": "1 Sb at 1.98 to 2.00 Å, 3 Ca (1 at 2.25 to 2.31 and 2 at 2.67 to 2.97 Å) and 1 Cm at 2.33 to 2.34 Å", "O2": "1 Sb at 1.98 Å, 2 Ca at 2.29 and 2.37 Å and 2 Cm at 2.69 and 2.85 Å", "O4 and O5": "1 Sb at 1.99 to 2.01 Å, 2 Ca at 2.32 to 2.43 Å and 1 Cm at 2.32 to 2.40 Å", "O6": "1 Sb at 2.01 Å, 2 Ca at 2.32 and 2.37 Å and 2 Cm at 2.56 and 3.03 Å"}, "shortest_distances_of_other_pairs_Å": {"Ca–Ca": 3.29, "Ca–Cm": 3.29, "Ca–Sb": 3.32, "Cm–Sb": 3.32}, "lowest_mixture_of_other_formulas": [{"formula": "Ca2Sb2O7", "space_group": "Imma", "share_of_atoms": 0.367, "formation_energy_eV_per_atom": -2.36, "structure_is_from": "the Materials Project"}, {"formula": "Cm3SbO7", "space_group": "Cmcm", "share_of_atoms": 0.367, "formation_energy_eV_per_atom": -3.004, "structure_is_by_analogy": true}, {"formula": "CaO", "space_group": "Fm-3m", "share_of_atoms": 0.267, "formation_energy_eV_per_atom": -3.219, "structure_is_from": "the Materials Project"}], "energy_above_that_mixture_meV_per_atom": -34}, "notes_on_the_results": {"notes": ["The lowest orders that were compared lie within 1 meV per magnetic atom of each other, so in this method the crystal would order only below about 10 K, if at all, unless other pairs of spins couple more strongly.", "Through its 8 O, Ca1 shares faces with 1 Ca and 1 Sb, edges with 2 Ca, 4 Cm and 2 Sb, and corners with 5 Ca, 2 Cm and 1 Sb. Through its 6 O, Ca2 shares faces with 1 Ca and 1 Cm, edges with 2 Ca and 2 Cm, and corners with 1 Ca (Ca–O–Ca 111°), 1 Cm and 6 Sb. Through its 8 O, Cm shares faces with 1 Ca and 1 Sb, edges with 6 Ca and 2 Sb, and corners with 3 Ca, 4 Cm and 1 Sb. Through its 6 O, Sb shares faces with 1 Ca and 1 Cm, edges with 2 Ca and 2 Cm, and corners with 7 Ca and 1 Cm.", "The formation energy is relative to fcc Ca, antiferromagnetic distorted double hcp Cm, rhombohedral Sb and O₂ molecules.", "The relaxed crystal is itself among the listed phases, one built by analogy with a form of Ca₂LaSbO₆.", "The magnetic order is undecided, since the lowest states are too close to rank with confidence.", "The gap depends on the order: in r²SCAN and on the same k-points, another state, with opposed spins and no net moment, has a gap that is 0.12 eV wider.", "The band gap runs from the top of the valence bands at the zone-boundary point k = (0.5, 0, 0) in the majority spin to the bottom of the conduction bands at Γ in the other. The least direct gap within one spin lies at Γ. Here k is in the reciprocal axes of the conventional cell."]}, "run_times": {"relaxation_and_ground_state": ["r²SCAN single point, 6 runs (20 atoms, spin-polarised): from 67 s (24 k-points, light settings) to 2.1 min (32 k-points, light settings) on 4 vCPUs (Intel Xeon), summing to 10 min.", "r²SCAN single point, 12 runs (spin-polarised): from 18 s (40 atoms, 16 k-points, light settings) to 2.1 min (20 atoms, 150 k-points) on 16 vCPUs, summing to 8.0 min.", "r²SCAN relaxation (20 atoms, 36 k-points, spin-polarised, 8 steps): 2.5 min on 16 vCPUs (Intel Xeon).", "r²SCAN single point with band energies, 3 runs (20 atoms, spin-polarised): from 34 s (24 k-points, bands at 17 k-points) to 2.7 min (150 k-points, bands at 98 k-points) on 16 vCPUs (Intel Xeon), summing to 5.5 min.", "r²SCAN+SOC single point with band energies, 2 runs (20 atoms, 24 k-points): 2.5 min (bands at 17 k-points) and 27 min (with a search for the band edges over many further k-points) on 16 vCPUs (Intel Xeon).", "Together these used 13 vCPU-hours."]}}